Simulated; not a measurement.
{"property": "XPS core-level shifts at a defect", "host": "bulk 2H-WS₂", "formula": "WS2", "space_group": "P6_3/mmc", "defect": "a vacancy of W", "symbol": "v_W(0)", "charge": 0, "series": ["Core-level shifts of the host's atoms around native defects in bulk 2H-WS₂"], "method": "Every value is calculated by DFT, and not measured, in the plane-wave PAW program VASP 6.6.1. The cell has 120 sites, on the measured lattice (Schutte et al., Journal of Solid State Chemistry, 1987, doi:10.1016/0022-4596(87)90057-0), with one mean-value k-point, a cutoff of 320 eV and the PAW files S_GW and W_sv. The start is the lowest state of this charge in an earlier search of many sites, shapes and spins, in r²SCAN and HSE06. Its relaxation is in the meta-GGA r²SCAN, as a closed shell. That state's bonds, charges and core levels are used to choose at most three atoms, within 5.5 Å of the defect. On that structure, r²SCAN, the screened hybrid HSE06 and the GGA PBEsol give each one's binding energy as the difference of two total energies (ΔSCF), without and with a whole core hole. Its electron leaves the cell, the valence electrons relax, and the atoms and the other core electrons are held. The hole has no spin, and there is no spin–orbit coupling. Such an energy holds a constant of the PAW file, so only its shift is given, from a reference in the same supercell. Our own code aligns each cell with the perfect one by its far atoms' core levels, and takes out the potential of a charged defect's images, as Kumagai and Oba's point charges (Phys. Rev. B 89, 195205) in the crystal's calculated static permittivity. Bader charges are from critic2, with the smooth valence density summed in the whole density's basins, so they can differ from all-electron ones. The warm-ups start from neutral atoms' density, which in a charged cell draws a harmless warning from VASP's mixer (BRMIX).", "definitions": "A positive shift is to a higher binding energy. It's that between two peaks of one sample, with one Fermi level, in the limit of few defects. A defect that moves the Fermi level also moves all the peaks together, which isn't counted. A charged defect's own potential is counted, with no screening by free carriers or by a nearby defect of the other sign. The initial-state part is from the Kohn–Sham core level in the ground state, and the screening part is the rest, which is negative where the electrons screen the hole better than at the reference. The final state is the one that an SCF with a closed shell reached, and there are no satellites, widths or intensities. Few atoms lie beside a dilute defect, so a shift doesn't show that its peak could be seen. A small v is a vacancy.", "lab_check": "This method missed its lab check, whose mark was a mean miss of 25%. On 36 shifts of a host's atom with one or two known bonds changed, r²SCAN's mean miss was 0.63 eV, or 56% of the measured shifts' mean size (59% in HSE06 and 52% in PBEsol). Of the 34 that were measured at 0.3 eV or more, it gave 33 the right sign and 1 almost no shift, but it gave the smaller shift of Si–H in silicon the wrong sign. All are lines of O, C, Si, Ge or As, so no metal's line was checked, and none was measured at a lone defect in a bulk crystal. They are of the same bond at a surface, at an interface or in a film, where its strain, screening and charge differ. Our shift was too large in 13 of the 14 where our defect was charged (mostly O–H), and too small in 15 of the 22 where it was neutral. On 6 shifts between two forms of a guest, mostly in heavily doped or implanted samples, r²SCAN's mean miss was 2.55 eV (89%), with every sign right. Most of that miss is from two shifts in SiO₂ between forms of opposite charge, which it made about 2.5 times too large.", "known_error": "In our tests in r²SCAN, a cell about twice as large moved 35 shifts at 16 charged defects by a mean 0.02 eV (1.5% of their mean size) and at most 0.08, and 12 shifts at 6 neutral ones by a mean 0.04 eV (6%) and at most 0.15, at a deep defect in silicon. A cutoff of 600 eV with harder PAW files for the light elements moved 20 shifts by a mean 0.01 eV (0.7%). Like atoms' core levels in the perfect cells differ by up to 0.04 eV, and mostly by under 0.01, so a shift of under 0.1 eV means little. Searching 61 defects again, with three times the random moves, found a lower state at 7 of their 183 stable charges (4%).", "notes": ["In our tests on a few gas molecules, the frozen core of this PAW file for S made S 2p shifts about 6% larger than all-electron ΔSCF's in PySCF."], "lines": [{"line": "S 2p", "atom": "S4", "which": "the S whose bonds the defect changes most, or one of several such, which is on or near a site of its own, 2.4 Å from the nearest part of the defect", "neighbours_in_r²SCAN": "2 W at 2.34 to 2.39 Å", "Bader_charge_in_r²SCAN_e": -0.6, "against": "the line of S in the perfect crystal", "note": "With the hole the lowest empty level lies only 0.15 eV in r²SCAN above the highest filled one, at this k-point. So some charge may have fallen towards that hole, or another final state may lie close by, and this shift is less sure.", "shift_eV": {"r²SCAN": -1.14, "HSE06": -1.16}, "no_value": {"PBEsol": "With the core hole, the far atoms feel about half of the usual charge or less, by a rough test of ours. So unless a filled defect level is only polarised, the valence band may have given the defect much of an electron, leaving a hole spread over the cell, whose energy this cell can't give."}, "agreement_between_methods": "The two methods agree on the sign. They span 0.02 eV, or 2% of their mean size.", "parts_in_r²SCAN_eV": {"initial_state": -0.75, "screening": -0.39}, "alignment_and_images_included_in_r²SCAN_eV": -0.15, "reference_sites_in_r²SCAN": [{"neighbours": "3 W at 2.40 Å", "Bader_charge_e": -0.68}]}, {"line": "W 4f", "atom": "W8", "which": "of the W at and around the defect, the one with the largest initial-state shift, which is on or near a site of its own, 3.2 Å from the nearest part of the defect", "neighbours_in_r²SCAN": "6 S at 2.33 to 2.42 Å", "Bader_charge_in_r²SCAN_e": 1.47, "against": "the line of W in the perfect crystal", "no_value": {"r²SCAN": "With the core hole, the far atoms feel about half of the usual charge or less, by a rough test of ours. So unless a filled defect level is only polarised, the valence band may have given the defect much of an electron, leaving a hole spread over the cell, whose energy this cell can't give."}}], "structure_in_r²SCAN": {"shape": "A 6-fold site of W is empty.", "largest_force_eV_per_Å": 0.03, "triplet_above_the_closed_shell_at_this_structure_and_k_point_eV": 0.35, "nearest_and_most_shifted_atoms": {"columns": "atom, x, y and z (Å from the defect's middle), Bader charge (e), and initial-state shift (eV; S 2p and W 4f) from its own site in the perfect crystal, or for one of the defect's own atoms from its reference", "rows": ["S1 -1.614 0.912 1.551 -0.60 -0.69", "S2 -0.015 -1.855 -1.552 -0.59 -0.70", "S3 -1.607 0.952 -1.577 -0.59 -0.72", "S4 0.023 -1.869 1.577 -0.60 -0.75", "S5 1.638 0.925 -1.564 -0.60 -0.74", "S6 1.621 0.957 1.564 -0.59 -0.73", "W7 -1.521 -2.759 -0.008 +1.47 +0.25", "W8 -1.623 2.701 -0.029 +1.47 +0.26", "W9 -3.152 0.061 0.013 +1.46 +0.25", "W10 1.526 -2.760 0.023 +1.47 +0.25", "W11 3.165 0.066 -0.007 +1.47 +0.25", "W12 1.640 2.710 0.007 +1.47 +0.25", "S13 -3.103 -1.789 -1.544 -0.68 +0.11", "S14 -3.103 -1.794 1.546 -0.68 +0.11", "S15 0.001 3.594 1.534 -0.68 +0.10", "S16 3.111 -1.797 -1.535 -0.68 +0.10"]}, "primitive_cell_Å": ["3.1530 0.0000 0.0000", "-1.5765 2.7306 0.0000", "0.0000 0.0000 12.3230"], "supercell_matrix": [[0, -4, 0], [1, 0, 1], [-5, -3, 0]], "nearest_image_Å": 12.6}, "run_times": ["r²SCAN relaxation in VASP, with core levels and a triplet's single point (119 atoms): 606 s on 16 vCPUs (AMD EPYC).", "r²SCAN relaxation of the perfect cell in VASP, with core levels (120 atoms): 368 s on 16 vCPUs (AMD EPYC).", "r²SCAN single point in VASP, and its Bader charges in critic2, 2 runs (119 to 120 atoms): 146 to 165 s each on 16 vCPUs (AMD EPYC, Intel Xeon).", "r²SCAN single points without a core hole and with each, in VASP, from a semilocal warm-up, 3 runs (119 to 120 atoms): 343 to 639 s each on 16 vCPUs (AMD EPYC, Intel Xeon).", "HSE06 single point without a core hole, in VASP, from a semilocal warm-up, 2 runs (119 to 120 atoms): 612 to 841 s each on 16 vCPUs (AMD EPYC, Intel Xeon).", "HSE06 single point with a core hole, in VASP, from a semilocal warm-up, 2 runs (119 to 120 atoms): 952 to 957 s each on 16 vCPUs (AMD EPYC, Intel Xeon).", "PBEsol single points without a core hole and with each, in VASP, from a semilocal warm-up, 2 runs (119 to 120 atoms): 160 to 407 s each on 16 vCPUs (AMD EPYC, Intel Xeon).", "PBEsol single point without a core hole, in VASP, from a semilocal warm-up (120 atoms): 90 s on 16 vCPUs (Intel Xeon)."]}